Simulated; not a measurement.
{"formula": "Fe0.746Pt0.254", "space_group": "Fm-3m", "property": "random alloy", "of": {"alloy": "Fe1-xPtx", "x": 0.254}, "method": {"name": "r²SCAN on a special quasirandom cell of 63 atoms, at 0 K and without the entropy of mixing", "program": "The DFT code, and icet 4.0 for the arrangement", "known_error": "In our tests on eight alloys of two metals, the mixing energy missed the measured or fitted one by 17 meV per atom on average, and by 48 in Cu–Au; but only one of those (Fe–V) had Cr, Fe or Co, and in other tests the formation energies of several compounds of these metals were 100 to 200 meV per atom off."}, "notes": ["The cell's spins were started in the ferromagnetic order that was found for Fe. No other start was tried, so a lower state may exist, and a real alloy's spins may be disordered. The mixing energy is taken from each end member's own lowest state, which for Pt has no moments.", "In our tests on metals, r²SCAN made strong magnets' moments 14% too large on average, and gave moments to many that have no magnetic order, which can also shift a mixing energy.", "Spin–orbit coupling is left out, though it is strong on Pt, and can change or remove the moments, and with them the order and any gap.", "The distances are means over each shared site's 12 nearest atoms in the structure that is given, and leave out any bond that the cell has formed since.", "The formation energy is relative to ferromagnetic bcc Fe and fcc Pt.", "r²SCAN puts the magnetic metals Cr, Fe and Co too low in energy beside many of their compounds, so one that has been made can seem unstable, most of all where that element is among its competing phases. In our tests, the formation energies of CoSb, Co₂P, Zr₂Co, HfCo₂, FeGe, FeSi and Cr₃Si lay about 0.1 to 0.2 eV per atom above measured ones, but those of Pt's alloys with Cr or Fe (CrPt₃, FePt, FePt₃ and Fe₃Pt) lay about as far below."], "caution": "Some of these results are doubtful; see the notes after them.", "structure": {"cell": {"a": 3.818}, "sites": [[{"Fe": 0.746, "Pt": 0.254}, "4a", 0, 0, 0]], "relaxed_in": "r²SCAN", "starting_structure": "one between the relaxed Fe and Pt, both begun in the structure of Fe, which is a measured one from the Crystallography Open Database"}, "values": {"mixing_energy_meV_per_atom": -233.4, "interaction_parameter_eV_per_shared_site": -1.232, "formation_energy_eV_per_atom": -0.157, "net_spin_moment_μB_per_atom": 2.27, "mean_sizes_of_spin_moments_in_atomic_spheres_μB": {"Fe": 3.0, "Pt": 0.49}, "density_g_per_cm3": 11.67, "volume_Å3_per_atom": 12.97, "volume_above_vegards_law_percent": 7.9, "mean_lengths_of_the_given_structures_bonds_Å": {"Fe–Fe": 2.68, "Fe–Pt": 2.7, "Pt–Pt": 2.81}}, "ground_state": {"method": "r²SCAN", "program": "dft", "energy_above_hull_meV_per_atom": 53}, "notes_on_the_results": {"notes": ["The cell didn't keep the structure that is given, since it was strained by 25%, so its values are those of a distorted form.", "Among measured and predicted phases the hull is of Fe3Pt (Pm-3n) and FePt (P4/mmm), and lies 286 meV per atom below the end members in this structure, from which the mixing energy is taken.", "The mixing energy takes the end members on the cell's own k-points, and would be −233.3 meV per atom with them on their usual meshes. In our tests on small cells of metals, the k-points left errors of up to 4 meV per atom in the mixing energy.", "The structure is the supercell's average, in Fe's symmetry, and the atoms lie up to 0.22 Å from its sites. A learned potential took the relaxation's first steps, and DFT finished it.", "The Fe₃Pt on the hull lies 52 meV per atom below a measured form, which is in space group Pm-3m (COD 1523353)."]}, "run_times": {"this_property": ["The learned potential PET-OMat, first guess at the structure, which DFT may not use (1 atom): 9 s on 4 vCPUs (AMD EPYC).", "r²SCAN single point, 9 runs: from 2 s (1 atom, 10×10×10 k-mesh, spin-polarised) to 3 s (4 atoms, 1,024 k-points, spin-polarised, light settings) on 4 vCPUs (AMD EPYC), summing to 24 s.", "r²SCAN relaxation, 7 runs (spin-polarised): from 3 s (1 atom, 14×14×14 k-mesh, 4 steps) to 14 s (2 atoms, 3,872 k-points, 5 steps) on 4 vCPUs (AMD EPYC), summing to 48 s.", "r²SCAN relaxation, 2 runs (spin-polarised): 7 s (4 atoms, 4,332 k-points, 6 steps) and 12 s (2 atoms, 8,664 k-points, 7 steps) on 16 vCPUs (AMD EPYC).", "r²SCAN single point with band energies, 2 runs (1 atom): 4 s (14×14×14 k-mesh, bands at 376 k-points) and 10 s (26×26×26 k-mesh, bands at 467 k-points, spin-polarised) on 4 vCPUs.", "The learned potential PET-MAD, first guess at the structure, which DFT may not use (1 atom): 16 s on 4 vCPUs (AMD EPYC).", "r²SCAN single point, 8 runs: from 2 s (1 atom, 3,456 k-points, light settings) to 52 s (1 atom, 7,560 k-points, spin-polarised) on 4 vCPUs, summing to 1.9 min.", "r²SCAN single point (63 atoms, 120 k-points, spin-polarised): 9.6 min on 16 vCPUs (AMD EPYC).", "r²SCAN relaxation, 2 runs (1 atom, 5 steps): 4 s (18×18×18 k-mesh) and 6 s (24×24×24 k-mesh) on 4 vCPUs.", "r²SCAN relaxation (63 atoms, 48 k-points, spin-polarised, 7 steps): 6.5 min on 16 vCPUs (AMD EPYC).", "The learned potential PET-OMat, relaxations of the shaken end members, with the choice of their supercell (63 atoms): 37 s on 4 vCPUs (AMD EPYC).", "icet and the learned potential PET-OMat, search for a special quasirandom structure, and its relaxation to start DFT from (63 atoms): 96 s on 4 vCPUs (AMD EPYC).", "Together these used 4.8 vCPU-hours.", "Its runs, timed or not, include those on its pure end members."]}}